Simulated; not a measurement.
{"formula": "NiAuF6", "space_group": "R-3", "property": "a calculation that gave no result", "of": {"calculation": "spin-polarised G₀W₀", "settings": {"start": "r²SCAN"}}, "method": {"name": "spin-polarised G₀W₀, for the crystal as relaxed in r²SCAN+U (U = 2.4 eV on Ni)", "program": "VASP 6.6.1"}, "notes": ["The remaining notes are on the crystal's structure and ground state.", "r²SCAN+U can choose the wrong magnetic order, or give one to a crystal that really has none."], "caution": "The crystal's structure or ground state is in some doubt; see the notes after the results.", "structure": {"cell": {"a": 4.987, "c": 13.967}, "sites": [["Ni", "3a", 0, 0, 0], ["Au", "3b", 0, 0, 0.5], ["F", "18f", 0.0029, 0.3497, 0.7488]], "relaxed_in": "r²SCAN+U (U = 2.4 eV on Ni)", "starting_structure": "a calculated one, made by putting other elements into a structure from the Materials Project or the Crystallography Open Database and relaxing it with the learned potential PET-OMat"}, "ground_state": {"method": "r²SCAN+U", "program": "our DFT code", "energy_above_hull_meV_per_atom": 48, "magnetic_order": "ferrimagnetic"}, "notes_on_the_results": {"notes": ["In the starting functional the electrons settled in another magnetic state.", "The remaining notes are on the crystal's structure and ground state.", "A distortion to a lower symmetry strains the crystal by up to 2.9% and shifts atoms by up to 0.08 Å, which is averaged out in the structure that is given.", "The crystal has moments on Au, which has no U, and in our tests on such compounds the gap in r²SCAN+U was typically a third of HSE06's."]}, "run_times": {"this_calculation": ["VASP, G₀W₀@r²SCAN quasiparticle energies with ground states in r²SCAN+U and r²SCAN (8 atoms, 2×2×2 k-mesh, 272 bands, 100 eV screening cutoff, spin-polarised): 3.2 min on 16 vCPUs (Intel Xeon)."]}}